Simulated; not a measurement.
{"formula": "PaCl5", "space_group": "C2/c", "property": "large polarons", "method": {"name": "r²SCAN+rVV10, by Fröhlich's model and Feynman's solution of it, from the band masses, the Born charges and the vibrations at Γ, with the response to a field in r²SCAN", "program": "dft", "known_error": "In our tests on six simple semiconductors and halides, the electrons' coupling lay within 20% of the value that follows from measurements in five (listed by Devreese, arXiv:cond-mat/0004497) and was half of it in CuCl (whose measured phonon we took from memory), and holes, edges of d or f bands and compounds of Pb, Bi or Po weren't tested."}, "notes": ["Spin–orbit coupling is left out. Where an edge is made of the levels of Pa, other than s levels, it can change that carrier's mass severalfold, and the other values change with the mass.", "Masses are in electron masses, at the polar phonons' energy from each band edge, and α is the Fröhlich coupling. The model leaves out short-range forces, which can trap a carrier whatever its α.", "Here k is in the reciprocal vectors of the cell that is given.", "The remaining notes are on the crystal's structure and ground state.", "Few compounds of Pa have been made, so a missing competing phase is likelier than usual.", "Where empty 5f levels set the gap, that in r²SCAN+rVV10 can be far narrower than a hybrid functional's, and we haven't tested it against measurement.", "With spin–orbit coupling a gap in r²SCAN+rVV10 is usually too narrow, so it needn't be nearer the real one than the gap without."], "caution": "Some of these results are doubtful; see the notes after them.", "structure": {"cell": {"a": 7.883, "b": 11.307, "c": 8.41, "beta": 106.9}, "sites": [["Pa", "4e", 0, 0.0727, 0.25], ["Cl", "4e", 0, 0.2939, 0.25], ["Cl", "8f", 0.0097, 0.131, 0.9374], ["Cl", "8f", 0.1717, 0.4326, 0.6573]], "relaxed_in": "r²SCAN+rVV10", "starting_structure": "a measured one from the Crystallography Open Database"}, "values": {"electron_frohlich_coupling": 12.9, "electron_polaron_binding_meV": null, "electron_polaron_mass_m_e": null, "hole_frohlich_coupling": null, "hole_polaron_binding_meV": null, "hole_polaron_mass_m_e": null, "mean_longitudinal_polar_phonon_meV": 27}, "ground_state": {"method": "r²SCAN+rVV10", "program": "dft", "energy_above_hull_meV_per_atom": 0, "magnetic_order": "none"}, "notes_on_the_results": {"notes": ["ε∞ is 3.41 and ε₀ is 6.92, and 1/ε∞ − 1/ε₀, as a mean over directions, is 0.131. The longitudinal polar modes that screen most lie between 14 and 46 meV. One mean stands for them only roughly.", "Electrons, at the zone-boundary point k = (0, 1, 0): the conductivity mass is 17, and α uses ⟨√m⟩² = 23. Summed over the polar modes, α is 12.92, and with a mean phonon of 28 meV the length √(ħ/2mω) is 2.5 Å. The polaron is bound by 567 meV, and its mass is 62000. With the band's anisotropy, the coupling is taken to add to the polaron's mass as α = 21.33 would in a round band. By direction and band, the masses run from about 7.1 to 64 or more, so one mass stands for them only roughly. The polaron's binding and mass count as no value, since so strongly coupled a carrier may well trap itself and hop, which a large polaron's model doesn't describe.", "Holes, at a point near k = (0.55, 0, 0.24): the conductivity mass is 2.5, and α uses ⟨√m⟩² = 2.7. Summed over the polar modes, α is 4.91, and with a mean phonon of 27 meV the length √(ħ/2mω) is 7.2 Å. The polaron is bound by 143 meV, and its mass is 12. With the band's anisotropy, the coupling is taken to add to the polaron's mass as α = 5.42 would in a round band. By direction and band, the masses run from about 1.6 to 5.5 or more, so one mass stands for them only roughly. None of these numbers for the holes counts as a value, since in r²SCAN+rVV10 another valley at a point near k = (0.01, 0.99, 0), or a flat stretch of the band, lies within 0.05 eV of their edge, and the model leaves that out."]}, "run_times": {"this_property": ["r²SCAN+rVV10 finite-difference Γ-point phonons with their ground state (12 atoms, 45 k-points): 6.5 min on 16 vCPUs (AMD EPYC).", "r²SCAN DFPT permittivity and Born charges with their ground state (12 atoms, 45 k-points, 96-point k-mesh for the field's response in a reduced basis, 192-point k-mesh for the sum of the electric susceptibility): 2.8 min on 16 vCPUs (AMD EPYC).", "r²SCAN+rVV10 single point with band energies, 2 runs (12 atoms, 24 k-points): 14 s (bands at 197 k-points) and 16 s (bands at 105 k-points) on 16 vCPUs (Intel Xeon).", "r²SCAN+rVV10 single point with band energies, 3 runs (12 atoms, 24 k-points): from 6 s (bands at 1 k-point) to 22 s (bands at 22 k-points) on 4 vCPUs, summing to 44 s.", "Together these used 2.6 vCPU-hours."]}}